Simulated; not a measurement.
{"formula": "CoMnCr2Se6", "space_group": "R3", "property": "electric field gradients and quadrupole couplings", "method": {"name": "r²SCAN", "program": "dft", "known_error": "In our tests on 74 crystals, none a known magnet or with a U, 83 quadrupole couplings lay typically 10% from the measured ones, but small ones can be far off, and in four salts with nearly degenerate d orbitals Fe's Mössbauer splittings were mostly 1.6 to 3 times too large."}, "notes": ["The gradients are for atoms at rest. Vzz is the tensor's principal value of largest size. A coupling is the size of eQVzz/h, for the isotope's tabulated quadrupole moment Q (Stone, IAEA, INDC(NDS)-0833, 2021). A site's number counts its element's sites in the structure's order.", "The gradients are those of the magnetic state, whose order, uneven filling of the orbitals or slight distortion can give a site a gradient or an asymmetry that the structure's symmetry forbids. Where it makes a site's atoms differ, the largest is given. An NQR line leaves out the hyperfine field of that order, which would split it.", "The remaining notes are on the crystal's structure and ground state.", "Without a U, r²SCAN can turn an insulating sulfide or selenide with moments into a metal, as r²SCAN did GaV₄S₈ in our tests, though most such metals had no gap in HSE06 either.", "r²SCAN can give a metal moments that are too large, or that the real one lacks, and can choose the wrong order."], "caution": "Some of these results are doubtful; see the notes after them.", "values": {"sites": {"Co": {"Vzz_1e21_V_per_m2": -0.16, "asymmetry": 0.0, "Vzz_axis": "along c", "isotope": "59Co", "quadrupole_coupling_size_MHz": 1.6, "highest_NQR_line_MHz": 0.344}, "Mn": {"Vzz_1e21_V_per_m2": -0.02}, "Cr1": {"Vzz_1e21_V_per_m2": 0.19, "asymmetry": 0.0, "isotope": "53Cr", "quadrupole_coupling_size_MHz": 0.699, "highest_NQR_line_MHz": 0.349}, "Cr2": {"Vzz_1e21_V_per_m2": 0.5, "asymmetry": 0.0, "isotope": "53Cr", "quadrupole_coupling_size_MHz": 1.83, "highest_NQR_line_MHz": 0.914}, "Se1": {"Vzz_1e21_V_per_m2": -12.1, "asymmetry": 0.93}, "Se2": {"Vzz_1e21_V_per_m2": -12.7, "asymmetry": 0.94}}}, "structure": {"cell": {"a": 6.323, "c": 16.8}, "sites": [["Co", "3a", 0, 0, 0], ["Mn", "3a", 0, 0, 0.4981], ["Cr", "3a", 0, 0, 0.1892], ["Cr", "3a", 0, 0, 0.6872], ["Se", "9b", 0.003, 0.697, 0.0904], ["Se", "9b", 0.0098, 0.3556, 0.2614]], "relaxed_in": "r²SCAN", "starting_structure": "a calculated one from the Alexandria database"}, "ground_state": {"method": "r²SCAN", "program": "dft", "energy_above_hull_meV_per_atom": 93, "magnetic_order": "ferromagnetic"}, "notes_on_the_results": {"notes": ["At Co, a coarser mesh of k-points changes the gradient by 5%.", "By Löwdin's projections, Co's d orbitals hold 7.79 electrons, and dxy + dx²−y² − (dxz + dyz)/2 − dz² is −0.02, with z along the axis of Vzz. These counts move charge from anions to cations, so they compare only between sites with like neighbours, and to about 0.03 electron. A positive imbalance makes Vzz more positive, but uneven p orbitals, which aren't counted, often outweigh it.", "At Mn, Cr1, Cr2, Se1 and Se2, a coarser mesh of k-points may change the gradient by up to a quarter, or by 0.04 × 10²¹ V/m² where it is small.", "At Mn the asymmetry comes out as 0.00, and 55Mn's coupling and highest NQR line as 0.164 and 0.049 MHz. Only Vzz is given as a value, and it shows only that the gradient is near zero, since in a metal so small a one may be mostly the k-mesh's noise.", "Where the asymmetry is near 1, Vzz's sign and axis say little.", "The remaining notes are on the crystal's structure and ground state.", "The Co and Mn ions lie on a symmetry axis and, by a rough count from the net moment, may have their d level partly filled, and no run started from a Jahn–Teller distortion that alternates from ion to ion. So r²SCAN could have missed a gap that needs such a distortion, or an order of the orbitals or charges."]}, "run_times": {"this_property": ["r²SCAN single point with electric field gradients, 2 runs (10 atoms, spin-polarised): 2.6 min (10×10×10 k-mesh) and 5.2 min (13×13×13 k-mesh) on 16 vCPUs (AMD EPYC).", "r²SCAN single point (10 atoms, 448 k-points, spin-polarised): 86 s on 16 vCPUs (AMD EPYC).", "Together these used 2.5 vCPU-hours."]}}